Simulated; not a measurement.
{"material": "amorphous Nb₅₀Hf₂₅La₂₅ oxide", "nominal_atomic_percent": {"Hf": 8.0, "La": 8.0, "Nb": 16.0, "O": 68.0}, "how_its_cells_were_made": "The learned potential PET-MAD-S 1.6 cooled 6 melts of about 100 atoms (starting temperature 4300 to 4500 K) at 94 to 99 K/ps, with its pressure corrected to DFT's, to 45% of their starting temperature, and then to 300 K in a few ps. VASP, in r²SCAN+rVV10 without spin, then relaxed each glass's atoms and volume at 0 K. Springs kept the hot anions from pairing. So fast a quench leaves more disorder than a real glass has, and the composition may really crystallise or unmix.", "cells": 6, "density": {"method": "The volume that VASP's r²SCAN+rVV10 gave after the learned potential's quench.", "known_error": "It was 4% from the measured density (root mean square) in 45 oxide glasses and dense films.", "g_per_cm3": 6.1}, "thermal_conductivity": {"method": "Calculated by the harmonic theory of Allen and Feldman, in r²SCAN+rVV10 without spin, by our plane-wave PAW DFT code. That relaxed each cell's atoms again at its volume, to 0.003 eV/Å, and found its force constants by perturbation theory, at 500 eV and Γ. They were interpolated to 4×4×4 wavevectors, with the long-ranged forces of the Born charges. A mode's diffusivity sums its couplings to the others by the heat flux, and we gave that sum's delta function a Gaussian's standard deviation of 1 to 1.1 meV, which is four spacings of the lower half of the modes. The modes have Bose–Einstein statistics, and the structure is frozen at every temperature. Anharmonicity, the long free paths of sound waves, any electrons' heat and a film's interfaces are left out.", "known_error": "It usually reads low, and it failed its check on films. For about 55 bulk oxide glasses at room temperature, it gave a median 0.8 of the measured value, and 0.65 to 1.1 for eight in ten. About a quarter of those were measured as diffusivities, which we multiplied by our own heat capacities. For 19 oxide and nitride films the median was 0.8 too, but that range was 0.5 to 1.6, and it predicted the changes between one laboratory's films no better than assuming none. In–Zn and In–Ga–Zn oxides read 0.45 to 0.75, and no oxide of Hf or Zr could be checked. Other temperatures are nearly unchecked, and the cold values can be much lower still, as Si₃N₄'s was at 100 K.", "numerical_tests": "In tests on three to fourteen oxide cells each, other k-points, a higher cutoff or HSE06 moved the value at 300 K by under 2%. Twice the atoms moved Al₂O₃'s by 2%, and SiO₂'s by −1 ± 8%. VASP's force constants, with our own sum, agreed within 3% in two cells.", "cautions": ["Some of these results are doubtful; see the notes after them."], "at_300_k_w_per_m_k": 0.723, "its_standard_error_over_the_cells": 0.01, "by_cell_at_300_k_w_per_m_k": {"1": 0.683, "2": 0.773, "3": 0.726, "4": 0.758, "5": 0.709, "6": 0.692}, "thermal_diffusivity_at_300_k_mm2_per_s": 0.319, "by_temperature_w_per_m_k": {"100 K": 0.375, "150 K": 0.507, "200 K": 0.603, "250 K": 0.673, "300 K": 0.723, "400 K": 0.788, "500 K": 0.824, "600 K": 0.846}, "notes_on_the_results": {"cautions": ["In cells 5 and 6, some interpolated modes away from Γ are imaginary, and are left out."]}}, "minimum_thermal_conductivity": {"method": "Cahill and Pohl's formula, for comparison, with the speeds of sound from Voigt's averages of VASP's r²SCAN+rVV10 elastic constants. For those a learned potential proposed how the ions follow a strain.", "known_error": "For about 75 oxides and nitrides, the value at 300 K was a median 1.0 times the measured one, and 0.7 to 1.6 for eight in ten. Such cells' Young's moduli average about a fifth under the measured ones, so the speeds are probably a tenth low.", "longitudinal_and_transverse_speeds_km_per_s": [4.5, 2.39], "at_300_k_w_per_m_k": 0.82, "at_high_temperature_w_per_m_k": 0.89}, "thermodynamics": {"method": "Our harmonic sums over the same r²SCAN+rVV10 modes of our DFT code, at constant volume.", "known_error": "They weren't checked against measurements. They leave out anharmonicity, expansion, the glass transition and the configurational entropy.", "heat_capacity_j_per_g_k": {"100 K": 0.163, "150 K": 0.24, "200 K": 0.298, "250 K": 0.341, "300 K": 0.372, "400 K": 0.413, "500 K": 0.436, "600 K": 0.45}, "vibrational_entropy_at_300_k_j_per_k_and_mole_of_atoms": 21.0, "zero_point_energy_mev_per_atom": 66.7}, "vibrations": {"method": "Our sums over the same harmonic r²SCAN+rVV10 modes and Allen–Feldman diffusivities of our DFT code, with the cells pooled. A participation ratio is 1 where all atoms share a mode's energy equally.", "known_error": "They weren't checked against measurements. In four cells of various glasses, VASP's wavenumbers agreed within about 5 cm⁻¹ (root mean square). So small a cell describes the lowest band poorly, and overstates a localised mode's participation ratio.", "columns": ["per cent of the modes", "their mean diffusivity in mm²/s", "per cent of the conductivity at 300 K", "their mean participation ratio at Γ", "per cent of the infrared intensity at Γ, by the Born charges of every cell"], "by_wavenumber_per_cm": {"0 to 50": [2.3, 0.734, 7.0, 0.21, 0.2], "50 to 100": [8.4, 0.471, 16.1, 0.24, 1.1], "100 to 150": [10.0, 0.375, 15.0, 0.3, 2.8], "150 to 200": [9.3, 0.298, 10.7, 0.39, 5.2], "200 to 250": [8.9, 0.275, 9.2, 0.41, 6.0], "250 to 300": [8.4, 0.271, 8.1, 0.39, 7.5], "300 to 350": [7.5, 0.269, 6.8, 0.37, 9.4], "350 to 400": [7.3, 0.275, 6.4, 0.36, 10.2], "400 to 450": [6.1, 0.254, 4.6, 0.31, 7.8], "450 to 500": [6.0, 0.228, 3.7, 0.25, 7.5], "500 to 550": [4.6, 0.219, 2.5, 0.22, 7.5], "550 to 600": [4.2, 0.26, 2.5, 0.22, 9.0], "600 to 650": [4.1, 0.285, 2.4, 0.22, 9.4], "650 to 700": [2.9, 0.303, 1.6, 0.24, 6.2], "700 to 750": [2.4, 0.332, 1.3, 0.23, 3.0], "750 to 800": [2.2, 0.306, 1.0, 0.2, 2.6], "800 to 850": [2.6, 0.198, 0.7, 0.17, 2.1], "850 to 900": [2.0, 0.153, 0.3, 0.1, 1.9], "900 to 950": [0.7, 0.097, 0.1, 0.05, 0.6], "950 to 1000": [0.1, 0.007, 0.0, null, 0.0]}}, "dielectric_response": {"method": "Perturbation theory in r²SCAN+rVV10 by our DFT code, on a shifted 2×2×2 mesh, with the ions' part from the harmonic modes at Γ. One soft mode can dominate that part in a cell, so these are medians over every cell.", "known_error": "These weren't themselves checked against measurements. In 356 oxide cells both constants were a median 2% above those of a method in VASP, whose static constant erred by about 25% against measured oxides. That one was 1.6 to 1.8 times too high for five of nine films with much La or Zr, and only 0.4 to 0.6 of the four highest measured constants, those of Nb₂O₅, SrTa₂O₆, LaLuO₃ and a bismuth borate.", "electronic_dielectric_constant": 4.42, "static_dielectric_constant": 22.8, "mean_born_charges_e": {"Hf": 5.15, "La": 4.46, "Nb": 5.77, "O": -2.48}}, "run_times": ["r²SCAN+rVV10 relaxation, perturbation theory with a field and Allen–Feldman sums in our DFT code, 6 runs (100 atoms): 584 to 835 s each on 16 vCPUs (AMD EPYC)."]}